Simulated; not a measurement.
{"title": "Dissociative adsorption, on bare Ge(100), with buckled dimers (p(2×2)): TiCl₄ dissociates at its bond to Cl", "sort": "dissociative adsorption", "process": "Steps of this sort occur in chemical vapour and atomic layer deposition. These molecules and this surface are one of many combinations that were calculated for comparison, and need not be a working process.", "equation": "TiCl₄ → TiCl₃* + Cl*", "notation": "A star marks what is bound to the surface.", "surface": "bare Ge(100), with buckled dimers (p(2×2))", "molecules": ["TiCl₄, titanium tetrachloride"], "series": [{"series": "on several surfaces: TiCl₄ dissociates at its bond to Cl", "what_changes": "the surface", "here": "bare Ge(100), with buckled dimers (p(2×2))"}, {"series": "on bare Ge(100), with buckled dimers (p(2×2)): MCl₄ dissociates at its bond to Cl", "what_changes": "the central atom M", "here": "Ti"}, {"series": "on bare Ge(100), with buckled dimers (p(2×2)): TiL₄ dissociates at its bond to L", "what_changes": "the ligand L", "here": "Cl"}, {"series": "on bare Ge(100), with buckled dimers (p(2×2)): TiCl₄ loses one Cl after another, the first as it arrives from the gas", "what_changes": "the number of ligands already lost", "here": 0}], "method": {"slab": "The slab was cut from the bulk crystal, with 7 atomic layers and an H-capped back. The lowest 2 layers and their H are held. The cell has r²SCAN+rVV10's own lattice constants. The p(2×2) buckling stands in for the real face's closely related c(4×2). For this record DFT relaxed all but the 32 held atoms of the slab's 72 (Ge₅₆H₁₆), in a periodic cell of 11.31 by 11.31 Å at 90° (1.28 nm²) that is 30 Å high.", "dft": "Plane-wave PAW DFT in our DFT code, with a cutoff of 510 eV (around which the plane waves fade out), a 2×2 mesh of k-points shifted from Γ by 0.5 and 0.5 of a step, Gaussian smearing of 0.01 eV and a dipole correction. Each gas is one molecule in a box, at the same cutoff. Structures were converged on r²SCAN+rVV10's own forces, to 0.03 eV/Å unless a doubt says otherwise, by our optimiser, in which a learned potential only chooses the next point. Each energy is then a single point with a search for lower electronic states, magnetic ones included. The values in HSE06-D3(BJ), rev-vdW-DF2 and RPBE are such single points on r²SCAN+rVV10's structures, and not those methods' own minima or saddles. RPBE has no dispersion term, so can put a state that dispersion binds, as it does a large adsorbed molecule, far too high.", "search": "Paths were searched with the potential PET-MAD (PET-MAD-S 1.6, learned from r²SCAN without spin), with D3(BJ) added. From 8 choices of reacting atoms it relaxed 190 poses with the bonds half made, tried to climb from 8 of them to saddles, and drove the bonds from 20 other starts, and found 11 paths, repeats included. The choices were of these sorts: with the molecule's Ti brought to a Ge atom bonded to three Ge, and its Cl to a Ge atom bonded to three Ge, across the bond between those; with the molecule's Ti brought to a Ge atom bonded to three Ge, and its Cl to a Ge atom bonded to three Ge. A second learned potential made 123 further searches for saddles and relaxed 200 poses of the adsorbed gas. One of the lowest paths was then tried in DFT. A lower path, or another reaction altogether, may exist. Any barrier between the gas and the path's start wasn't searched for in DFT.", "zero_point_terms": "They are harmonic, from the vibrations of 11 atoms at and around the reacting bonds, with all the others held. Each is for r²SCAN+rVV10's own states, and needn't suit a method whose value is between others. ", "warnings": "The optimiser's points go through the program's interface for dynamics, which can warn of a trajectory's energy whenever the search jumps to an unrelated structure. A real change of electronic state at a given structure shows against its single point, and is then listed as a doubt."}, "known_errors": ["This sort of step missed our check against measurements. Against 2 measured activation energies of water's and methanol's sticking on Si(001), with zero-point terms added, r²SCAN+rVV10 was off by 0.45 eV on average (123% of their mean size), and too low in each. On the same structures the error was 0.27 eV (74%) in HSE06-D3(BJ), 0.33 eV (92%) in rev-vdW-DF2, 0.15 eV (40%) in RPBE. An apparent activation energy of sticking is only a rough measure of the saddle's energy from the gas. No precursor was checked.", "In 97 random steps of this kind, searched with one potential, a second search with twice the tries found a path more than 0.1 eV lower, or one with no barrier, in 16, where barriers averaged 0.9 eV. Three slower ones hadn't ended, and neither search can find a mechanism that wasn't among its routes.", "On our structures, mostly of non-metals, VASP's single points repeated 133 of r²SCAN+rVV10's barriers to 0.008 eV on average (1% of their mean size), and 159 reaction energies to 0.012 eV (1%). A finer k-mesh moved such values by under 0.01 eV on average (under 1%), and by 0.17 eV at most.", "Energies are electronic ones, extrapolated to no smearing, with no zero-point, thermal or entropy terms and no spin–orbit coupling. They hold for this slab and coverage, and the slab's size wasn't varied for this case."], "reacting_bonds": {"site_and_mechanism": "with the molecule's Ti brought to a Ge atom bonded to three Ge, and its Cl to a Ge atom bonded to three Ge, across the bond between those", "bonds_to_form": ["Ti73–Ge50", "Cl74–Ge53"], "bonds_to_break": ["Ti73–Cl74"], "bonds_free_to_break_or_stay": ["Ge50–Ge53"]}, "outcome": "No barrier was found along this path. DFT followed it downhill to the reacted state. It starts 0.21 eV below the reactants apart, with the gas's nearest atom 4.1 Å from one of the surface's. That took a rough scan of the bonds' lengths out of a shallow minimum, which rose by no more than 0.01 eV. The gas can also stay whole, as the adsorbed complex, and the barrier from that is unknown.", "values": [{"quantity": "barrier from the path's start to its end", "definition": "No saddle was found, in r²SCAN+rVV10. The other methods didn't test that.", "eV": {"r²SCAN+rVV10": 0.0}}, {"quantity": "adsorption energy", "definition": "The energy of the adsorbed complex less that of the reactants apart. It's negative where the gas binds, before it reacts. Only places near the reacting sites were searched.", "eV": {"r²SCAN+rVV10": -1.15, "HSE06-D3(BJ)": -1.41, "rev-vdW-DF2": -0.9, "RPBE": 0.25}, "agreement": "The slab's 3 methods with dispersion agree on the sign, and span 0.51 eV, or 44% of r²SCAN+rVV10's value. RPBE, without dispersion, has the opposite sign to r²SCAN+rVV10.", "zero_point_term_to_add_eV": {"r²SCAN+rVV10": 0.02}}, {"quantity": "reaction energy", "definition": "The energy of the path's end less that of the reactants apart. It's negative where the step releases energy. The product is the minimum in which this path ends, and may not be the lowest.", "eV": {"r²SCAN+rVV10": -1.28, "HSE06-D3(BJ)": -1.59, "rev-vdW-DF2": -0.98, "RPBE": -0.17}, "agreement": "The slab's 3 methods with dispersion agree on the sign, and span 0.61 eV, or 48% of r²SCAN+rVV10's value. RPBE, without dispersion, has the same sign as r²SCAN+rVV10.", "zero_point_term_to_add_eV": {"r²SCAN+rVV10": 0.02}}, {"quantity": "reaction energy to the lowest product found", "definition": "The same equation's energy, to the lowest product of a separate search over sites and conformers, which a learned potential proposed and DFT relaxed. No path to that product was calculated. This case's series take this value. Its route or site, before it relaxed: with the molecule's Ti brought to a Ge atom bonded to three Ge, and its Cl to a Ge atom bonded to three Ge, across the bond between those. In it Ge50 is bonded to Ge47, Ti73, Ge53 and Ge42; Ge53 is bonded to Cl74, Ge45, Ge46 and Ge50; Ti73 is bonded to Cl75, Cl77, Cl76, Ge50 and Ge42; Cl74 is bonded to Ge53. It's the lower of the two in r²SCAN+rVV10, but in RPBE the product of the plain reaction energy lies lower.", "eV": {"r²SCAN+rVV10": -1.33, "HSE06-D3(BJ)": -1.63, "rev-vdW-DF2": -1.0, "RPBE": 0.01}, "agreement": "The slab's 3 methods with dispersion agree on the sign, and span 0.63 eV, or 47% of r²SCAN+rVV10's value."}], "states": {"about": "All of these are r²SCAN+rVV10's, unless a key names another method. An atom's number is its place in the cell, and a bonded neighbour is any atom within about 1.3 times the sum of the covalent radii, which at a saddle can be a mere contact. Energies count from the surface before the step, with any arriving gas far away. Bader's charges are left out where their basins were doubtful, and on a slab with covalent bonds between like atoms, where their signs can mislead. Löwdin's are on another scale, and are too positive by the electrons that their orbitals miss, as their mean shows. A slab's gap and edges are those of the whole thin slab at its k-points, surface states and underside included, so they aren't the material's own. Those points omit Γ, so they can overstate even the slab's gap, and serve only to compare states. Where a molecule has no bound empty level, its LUMO is a state of its box. The dipole is the whole cell's, and is positive where its positive end is on top.", "in_order": [{"state": "the surface before the step", "is": "a minimum", "lengths_Å": {"Ge50–Ge53": 2.53}, "bonded_neighbours_Å": {"Ge50": "Ge47 2.53, Ge42 2.53, Ge53 2.53", "Ge53": "Ge46 2.44, Ge45 2.44, Ge50 2.53"}, "loewdin_charges_e": {"Ge50": -0.09, "Ge53": 0.2, "mean of all atoms": 0.03}, "gap_eV": {"r²SCAN+rVV10": 0.42, "HSE06-D3(BJ)": 0.76}, "band_edges_from_the_vacuum_eV": {"r²SCAN+rVV10": {"highest_filled": -5.0, "lowest_empty": -4.58}, "HSE06-D3(BJ)": {"highest_filled": -5.1, "lowest_empty": -4.34}}, "dipole_e_Å": -0.15}, {"state": "the arriving gas", "is": "a molecule of TiCl₄", "lengths_Å": {"Ti73–Cl74": 2.17}, "bonded_neighbours_Å": {"Ti73": "Cl77 2.17, Cl75 2.17, Cl76 2.17, Cl74 2.17", "Cl74": "Ti73 2.17"}, "loewdin_charges_e": {"Ti73": 1.12, "Cl74": -0.24, "mean of all atoms": 0.03}, "homo_lumo_gap_eV": {"r²SCAN+rVV10": 4.07, "HSE06-D3(BJ)": 5.11}}, {"state": "the adsorbed complex", "is": "a minimum off the path, the lowest that was found with the gas whole, which may lie at another site", "energy_eV": -1.15, "lengths_Å": {"Ti73–Cl74": 2.18, "Ti73–Ge50": 2.6, "Cl77–Ge49": 2.43}, "bonded_neighbours_Å": {"Ge49": "Cl77 2.43, Ge42 2.47, Ge41 2.48, Ge52 2.59", "Ge50": "Ge47 2.45, Ge53 2.49, Ge42 2.49, Ti73 2.60", "Ti73": "Cl74 2.18, Cl76 2.27, Cl75 2.29, Cl77 2.42, Ge50 2.60", "Cl74": "Ti73 2.18", "Cl77": "Ti73 2.42, Ge49 2.43"}, "loewdin_charges_e": {"Ge49": 0.22, "Ge50": -0.09, "Ti73": 1.05, "Cl74": -0.24, "Cl77": -0.23, "mean of all atoms": 0.03}, "gap_eV": {"r²SCAN+rVV10": 0.65, "HSE06-D3(BJ)": 1.0}, "dipole_e_Å": -0.48, "other_bonds_since_the_reactants": "Ge49–Cl77 formed"}, {"state": "the path's start", "is": "no minimum, but the point from which DFT's free relaxation began, as the potential's search placed it", "energy_eV": -0.21, "lengths_Å": {"Ti73–Ge50": 4.57, "Cl74–Ge53": 4.31, "Ti73–Cl74": 2.18, "Ge50–Ge53": 2.54}}, {"state": "the path's end", "is": "a minimum", "energy_eV": -1.28, "lengths_Å": {"Ti73–Ge50": 2.53, "Cl74–Ge53": 2.19, "Ti73–Cl74": 4.3, "Ge50–Ge53": 2.52}, "bonded_neighbours_Å": {"Ge50": "Ge47 2.46, Ge42 2.46, Ge53 2.52, Ti73 2.53", "Ge53": "Cl74 2.19, Ge45 2.46, Ge46 2.46, Ge50 2.52", "Ti73": "Cl77 2.18, Cl75 2.18, Cl76 2.20, Ge50 2.53", "Cl74": "Ge53 2.19"}, "loewdin_charges_e": {"Ge50": -0.17, "Ge53": 0.31, "Ti73": 1.07, "Cl74": -0.27, "mean of all atoms": 0.03}, "gap_eV": {"r²SCAN+rVV10": 0.6, "HSE06-D3(BJ)": 0.96}, "dipole_e_Å": -0.37}]}, "structures": {"about": "Positions in Å of the reacting groups and the atoms that hold them, with the vacuum along +z. The slab is periodic in its plane, so two bonded atoms may be printed a cell apart. The minima and saddles are r²SCAN+rVV10's.", "the path's start": "Ge42 7.22 7.10 14.07; Ge45 9.74 4.21 14.07; Ge46 12.75 7.22 14.07; Ge47 9.86 9.75 14.07; Ge50 8.91 8.05 15.69; Ge53 10.61 6.35 14.87; Ti73 9.23 7.80 20.24; Cl74 10.95 7.11 19.09; Cl75 7.47 6.65 19.69; Cl76 8.89 9.91 19.85; Cl77 9.62 7.53 22.35", "the path's end": "Ge42 7.15 7.01 13.97; Ge45 9.73 4.22 14.05; Ge46 12.75 7.24 14.05; Ge47 9.96 9.82 13.98; Ge50 9.06 7.91 15.25; Ge53 10.84 6.13 15.14; Ti73 8.27 8.65 17.53; Cl74 11.32 5.64 17.23; Cl75 7.49 6.78 18.34; Cl76 6.76 10.18 17.07; Cl77 10.12 9.42 18.39"}, "run_times": ["search for the step's paths with the learned potential PET-MAD and D3(BJ) (77 atoms): 2,528 s on 16 vCPUs (AMD EPYC).", "first guesses at the step's saddles with the learned potential PET-MAD and D3(BJ) (77 atoms): 302 s on 16 vCPUs (AMD EPYC).", "searches for saddles and their ends with a learned potential, and not DFT, 3 runs (77 atoms): 2 to 275 s each on one shared H100.", "turning groups about their bonds, with no energies: 2 s on 4 vCPUs (AMD EPYC).", "relaxations with a learned potential, and not DFT, 2 runs (77 atoms): 19 to 35 s each on one shared H100.", "checks of the proposed structures with the learned potential PET-MAD and D3(BJ), 2 runs (77 atoms): 15 to 264 s each on 8 vCPUs (AMD EPYC, Intel Xeon).", "r²SCAN+rVV10 relaxation in our DFT code, with the learned potential PET-MAD choosing the steps, 9 runs (72 to 77 atoms): 66 to 181 s each on 16 vCPUs (AMD EPYC, Intel Xeon).", "r²SCAN+rVV10 single point in our DFT code, with a search for lower electronic states, 11 runs (72 to 77 atoms): 229 to 676 s each on 16 vCPUs (AMD EPYC, AMD EPYC 9755, Intel Xeon, Intel Xeon 6975P-C).", "r²SCAN+rVV10 relaxation of a molecule in our DFT code, with the learned potential PET-MAD choosing the steps (5 atoms): 15 s on 8 vCPUs (AMD EPYC).", "r²SCAN+rVV10 single point of a molecule in our DFT code, with a search for lower electronic states (5 atoms): 28 s on 8 vCPUs (AMD EPYC).", "r²SCAN+rVV10 search for saddles and their ends in our DFT code, with the learned potential PET-MAD choosing the steps (77 atoms): 541 s on 16 vCPUs (AMD EPYC).", "search for the lowest product with the learned potential PET-MAD and D3(BJ) (77 atoms): 129 s on 16 vCPUs (Intel Xeon).", "rev-vdW-DF2 single point in our DFT code, with a search for lower electronic states, 2 runs (72 to 77 atoms): 126 to 366 s each on 16 vCPUs (AMD EPYC, Intel Xeon).", "RPBE single point in our DFT code, with a search for lower electronic states, 2 runs (72 to 77 atoms): 99 to 352 s each on 16 vCPUs (AMD EPYC, Intel Xeon).", "HSE06-D3(BJ) single point in our DFT code, with a search for lower electronic states (77 atoms): 1,324 s on 16 vCPUs (Intel Xeon).", "rev-vdW-DF2 single point of a molecule in our DFT code, with a search for lower electronic states (5 atoms): 15 s on 8 vCPUs (AMD EPYC).", "RPBE single point of a molecule in our DFT code, with a search for lower electronic states (5 atoms): 8 s on 8 vCPUs (AMD EPYC).", "HSE06-D3(BJ) single point of a molecule in our DFT code, with a search for lower electronic states (5 atoms): 17 s on 8 vCPUs (AMD EPYC).", "HSE06-D3(BJ) single point in our DFT code, with a search for lower electronic states (72 atoms): 24 s on one H200.", "rev-vdW-DF2 single points on 2 structures in our DFT code, with a search for lower electronic states (77 atoms): 351 s on 16 vCPUs (Intel Xeon 6975P-C).", "RPBE single points on 2 structures in our DFT code, with a search for lower electronic states (77 atoms): 733 s on 16 vCPUs (Intel Xeon).", "HSE06-D3(BJ) single points on 2 structures in our DFT code, with a search for lower electronic states (77 atoms): 1,442 s on 16 vCPUs (AMD EPYC).", "r²SCAN+rVV10 force constants by finite differences in our DFT code, 3 runs (72 to 77 atoms): 577 to 1,844 s each on 16 vCPUs (AMD EPYC, Intel Xeon).", "r²SCAN+rVV10 force constants by finite differences in our DFT code (5 atoms): 82 s on 8 vCPUs (AMD EPYC)."]}